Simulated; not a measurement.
{"formula": "Bi12SiO20", "space_group": "I23", "property": "Bader charges", "method": {"name": "r²SCAN, with Bader's analysis of the density", "program": "our DFT code", "known_error": "In our tests on over 100 crystals, our DFT code's and VASP's mean charges of an element differed by 0.01 e in the median, and by about 0.3 e at most, in perchlorates, where our DFT code's match a calculation with all the electrons."}, "notes": ["Sites are numbered by element in the order of the structure's list, and are given only where an element's atoms differ by 0.05 e or more.", "A Bader charge is not an oxidation state: in a salt it's usually smaller, and in an alloy it also counts how the atoms share the space.", "Our own script averages the atoms' charges, and gives any maximum of the density on a bond between two like atoms of a non-metal or metalloid to those atoms.", "The values leave out spin–orbit coupling.", "The remaining notes are on the crystal's structure and ground state.", "A crystal with this formula and space group has been made, but this one began from another, predicted structure, and needn't have the same arrangement of atoms.", "With spin–orbit coupling a gap in r²SCAN is usually too narrow, so it needn't be nearer the real one than the gap without."], "caution": "The crystal's structure or ground state is in some doubt; see the notes after the results.", "structure": {"cell": {"a": 10.3}, "sites": [["Bi", "24f", 0.05, 0.1791, 0.3258], ["Si", "2a", 0, 0, 0], ["O", "8c", 0.092, 0.092, 0.092], ["O", "8c", 0.2388, 0.2388, 0.2388], ["O", "24f", 0.0081, 0.3665, 0.2525]], "relaxed_in": "r²SCAN", "starting_structure": "a calculated one from the Open Quantum Materials Database"}, "values": {"mean_charges_e": {"Bi": 1.89, "Si": 3.29, "O": -1.3}, "charges_of_unlike_sites_e": {"O1": -1.55, "O2": -1.2, "O3": -1.24}, "mean_basin_volumes_Å3": {"Bi": 20.9, "Si": 3.0, "O": 14.6}}, "ground_state": {"method": "r²SCAN", "program": "our DFT code", "energy_above_hull_meV_per_atom": 16, "magnetic_order": "none"}, "notes_on_the_results": {"notes": ["The remaining notes are on the crystal's structure and ground state.", "The crystal lies 16 meV per atom above another structure of this formula, a measured one (COD 1533225) in space group I23 too but with its atoms arranged differently.", "The ground state's band edges weren't searched for again with spin–orbit coupling, so its gap with that may be too wide.", "Without spin–orbit coupling, a wide gap in r²SCAN of an oxide of Bi is typically within about 10% of the measured edge of absorption."]}, "run_times": {"this_property": ["Our DFT code, r²SCAN single point with Bader charges (33 atoms, 5×5×5 k-mesh): 20 s on 16 vCPUs (AMD EPYC)."]}}